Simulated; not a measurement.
{"formula": "NaUO2(BO3)", "space_group": "Pbcm", "property": "relaxed structure and formation energy", "method": {"name": "r²SCAN", "program": "dft", "known_error": "On compounds of Pa to Cm in our tests, with or without rVV10, it missed over 50 measured formation enthalpies by 0.07 to 0.08 eV per atom and 147 volumes by 2.2% on average."}, "notes": ["The values with spin–orbit coupling rest on a further run, with no atom moved. All the others leave it out. With Pa to Cm we haven't tested the coupling's effect on the formation energy against measurement, and it can differ much between functionals and between programs.", "The hull is built from a list of measured and predicted phases of these elements, in the same method. Most of those were relaxed by a learned potential and then loosely by DFT, which in a few left the potential's cell as it was.", "In our tests the cohesive energies of Th to Cm missed by up to 1 eV per atom.", "A label such as O1 counts that element's sites, in the structure's order.", "The formation energy is relative to bcc Na, α-U, α-rhombohedral B and O₂ molecules.", "Our list of phases has no other structure of this formula, so none was compared.", "Uranium has no stable isotope, so this crystal is radioactive.", "Where empty 5f levels set the gap, that in r²SCAN can be far narrower than a hybrid functional's, and we haven't tested it against measurement.", "With spin–orbit coupling a gap in r²SCAN is usually too narrow, so it needn't be nearer the real one than the gap without."], "caution": "Some of these results are doubtful; see the notes after them.", "structure": {"cell": {"a": 5.819, "b": 10.651, "c": 6.869}, "sites": [["Na", "4c", 0.1064, 0.25, 0], ["U", "4d", 0.4, 0.5662, 0.25], ["B", "4d", 0.2964, 0.8513, 0.25], ["O", "4d", 0.16, 0.4576, 0.25], ["O", "4d", 0.1773, 0.741, 0.25], ["O", "4d", 0.3525, 0.1724, 0.25], ["O", "8e", 0.3666, 0.5887, 0.5826]], "relaxed_in": "r²SCAN", "before_relaxation": {"source": "a measured one from the Crystallography Open Database", "space_group": "Pbcm", "cell": {"a": 5.78, "b": 10.712, "c": 6.862}, "sites": [["Na", "4c", 0.0999, 0.25, 0], ["U", "4d", 0.4021, 0.5674, 0.25], ["B", "4d", 0.2967, 0.8519, 0.25], ["O", "4d", 0.1544, 0.4649, 0.25], ["O", "4d", 0.1815, 0.7426, 0.25], ["O", "4d", 0.3472, 0.1682, 0.25], ["O", "8e", 0.3712, 0.5877, 0.5827]]}}, "values": {"formation_energy_eV_per_atom": -2.908, "energy_above_hull_meV_per_atom": 0, "cohesive_energy_eV_per_atom": 6.27, "band_gap_eV": 2.28, "gap_is_direct": true, "least_direct_gap_eV": 2.28, "density_g_per_cm3": 5.49, "volume_Å3_per_atom": 13.3, "magnetic_order": "none", "formation_energy_with_spin_orbit_eV_per_atom": -2.926, "band_gap_with_spin_orbit_eV": 2.1, "least_direct_gap_with_spin_orbit_eV": 2.1, "dimensions_of_bonding": 3, "is_polar": false, "nearest_neighbours_Å": {"B–O": 1.36, "U–O": 1.81, "Na–O": 2.38}, "neighbours": {"Na": "6 O (4 at 2.38 and 2 at 2.82 Å) [2 more O at 3.29 Å]", "U": "7 O (2 at 1.81 to 1.83 and 5 at 2.27 to 2.43 Å, the nearest two 178° apart) [distorted UO₇ pentagonal bipyramid]", "B": "3 O (1 at 1.36 and 2 at 1.38 Å)", "O1": "1 U at 1.81 Å and 2 Na at 2.82 Å", "O2": "1 B at 1.36 Å, 1 U at 2.27 Å and 2 Na at 2.38 Å", "O3": "1 U at 1.83 Å and 2 Na at 2.38 Å", "O4": "1 B at 1.38 Å and 2 U at 2.31 and 2.43 Å"}, "shortest_distances_of_other_pairs_Å": {"Na–B": 3.1, "Na–Na": 3.43, "Na–U": 3.88, "U–U": 3.89}, "lowest_mixture_of_other_formulas": [{"formula": "Na2U2O7", "space_group": "C2/m", "share_of_atoms": 0.573, "formation_energy_eV_per_atom": -3.025, "structure_is_from": "the Materials Project"}, {"formula": "Na2B8O13", "space_group": "P2_1/c", "share_of_atoms": 0.24, "formation_energy_eV_per_atom": -2.567, "structure_is_from": "the Materials Project"}, {"formula": "UB2O6", "space_group": "C2/c", "share_of_atoms": 0.188, "formation_energy_eV_per_atom": -2.876, "structure_is_from": "the Materials Project"}], "energy_above_that_mixture_meV_per_atom": -21}, "measured": ["Measured at an unlisted temperature: a = 5.780 Å, b = 10.712 Å and c = 6.862 Å (Acta Crystallographica C 44, 415, 1988; COD 1001359). The relaxed volume is 0.2% larger. In the measured cell, the relaxed fractional coordinates put every atom within 0.09 Å of its measured place.", "Measured: density 5.5 g/cm³ (orthorhombic, X-ray).", "Measured: volume 13.28 Å³/atom (diffraction)."], "notes_on_the_results": {"notes": ["A learned potential took the relaxation's first steps, and DFT finished it. Its relaxation looked for no distortion of lower symmetry, except any that an order of spins or orbitals brings. A separate calculation of its harmonic phonons, in the same method, gave an imaginary mode. That may mean that the crystal would distort at 0 K. These values are for the structure as given.", "Through its 6 O, Na shares faces with 2 Na, and corners with 6 U and 2 B. Through its 7 O, U shares edges with 2 U and 1 B, and corners with 6 Na and 3 B. Through its 3 O, B shares an edge with 1 U, and corners with 2 Na and 3 U.", "The relaxed crystal is itself among the listed phases, one from the Materials Project, and the Materials Project or the COD lists a sample in its space group.", "No moments survive from a start with parallel spins.", "The band gap is direct, at Γ."]}, "run_times": {"relaxation_and_ground_state": ["The learned potential PET-OMat, first guess at the structure, which DFT may not use (32 atoms): 11 s on 4 vCPUs (AMD EPYC).", "r²SCAN single point, 2 runs (32 atoms): 21 s (18 k-points) and 66 s (24 k-points, spin-polarised) on 4 vCPUs (AMD EPYC).", "r²SCAN single point (32 atoms, 96 k-points): 26 s on 16 vCPUs (AMD EPYC).", "r²SCAN relaxation (32 atoms, 24 k-points, 9 steps): 79 s on 16 vCPUs (AMD EPYC).", "r²SCAN single point with band energies (32 atoms, 24 k-points, bands at 57 k-points): 29 s on 16 vCPUs (AMD EPYC).", "r²SCAN single point with band energies (32 atoms, 24 k-points, bands at 4 k-points): 26 s on 4 vCPUs (AMD EPYC).", "r²SCAN+SOC single point with band energies, 2 runs (32 atoms, 18 k-points): 2.4 min (bands at 11 k-points) and 15 min (with a search for the band edges over many further k-points) on 16 vCPUs (AMD EPYC).", "Together these used 5.5 vCPU-hours."]}}